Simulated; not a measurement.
{"formula": "In0.75V0.25N", "space_group": "P6_3mc", "property": "random alloy", "of": {"alloy": "In1-xVxN", "x": 0.25}, "method": {"name": "r²SCAN on a special quasirandom cell of 64 atoms, at 0 K and without the entropy of mixing", "program": "The DFT code, and icet 4.0 for the arrangement", "known_error": "We have no test on such alloys, and in our tests on eight alloys of two metals, the mixing energy missed the measured or fitted one by 17 meV per atom on average, and by 48 in Cu–Au."}, "notes": ["Those differ slightly, which adds to the error of any difference between the runs, and can by itself fail a check.", "The cell's spins were started in the antiferromagnetic order that was found for VN. No other start was tried, so a lower state may exist, and a real alloy's spins may be disordered. The mixing energy is taken from each end member's own lowest state, which for InN has no moments.", "In our tests on metals, r²SCAN made strong magnets' moments 14% too large on average, and gave moments to many that have no magnetic order, which can also shift a mixing energy.", "Without a U, r²SCAN's gap in a compound with moments on an open d shell can be several times too narrow, or missing.", "The distances are means over each shared site's 4 nearest atoms.", "The formation energy is relative to tetragonal In, bcc V and N₂ molecules.", "Our list of phases has no other structure of this formula, so none was compared."], "values": {"mixing_energy_meV_per_atom": 124.0, "interaction_parameter_eV_per_shared_site": 1.323, "formation_energy_eV_per_atom": -0.253, "net_spin_moment_μB_per_atom": null, "mean_sizes_of_spin_moments_in_atomic_spheres_μB": {"V": 1.35}, "density_g_per_cm3": 6.4, "volume_Å3_per_atom": 14.64, "volume_above_vegards_law_percent": 3.5, "mean_nearest_neighbour_distances_Å": {"In–N": 2.17, "V–N": 1.99}}, "structure": {"cell": {"a": 3.475, "c": 5.599}, "sites": [[{"In": 0.75, "V": 0.25}, "2b", "1/3", "2/3", 0], ["N", "2b", "1/3", "2/3", 0.3805]], "relaxed_in": "r²SCAN", "starting_structure": "one between the relaxed InN and VN, both begun in the structure of InN, which is a measured one from the Crystallography Open Database"}, "ground_state": {"method": "r²SCAN", "program": "dft", "energy_above_hull_meV_per_atom": 161}, "notes_on_the_results": {"notes": ["The cell has no gap in r²SCAN, so HSE06 wasn't run.", "VN relaxes far from this structure, into space group P6_3/mmc, and the mixing energy and Vegard's law are taken from that form.", "Among measured and predicted phases the hull is of InN (P6_3mc) and VN (P-6m2), and lies 37 meV per atom below those end members.", "The mixing energy takes the end members on the cell's own k-points, and would be 124.0 meV per atom with them on their usual meshes. In our tests on small cells of metals, the k-points left errors of up to 4 meV per atom in the mixing energy.", "The cell's net moment of 0.05 μB per atom doesn't count as a value, since it depends on how this one arrangement shares the atoms between the two directions of spin.", "The structure is the supercell's average, in InN's symmetry, and the atoms lie up to 0.26 Å from its sites. A learned potential took the relaxation's first steps, and DFT finished it."]}, "run_times": {"this_property": ["r²SCAN single point, 37 runs: from 3 s (4 atoms, 600 k-points, light settings) to 20 s (8 atoms, 504 k-points, spin-polarised, light settings) on 4 vCPUs (AMD EPYC), summing to 5.5 min.", "r²SCAN single point, 7 runs: from 7 s (8 atoms, 540 k-points, spin-polarised, light settings) to 18 s (4 atoms, 1,920 k-points, spin-polarised) on 16 vCPUs (AMD EPYC), summing to 75 s.", "r²SCAN relaxation, 11 runs: from 7 s (4 atoms, 847 k-points, 5 steps) to 13 s (4 atoms, 144 k-points, spin-polarised, 7 steps) on 4 vCPUs (AMD EPYC), summing to 1.9 min.", "r²SCAN relaxation, 12 runs: from 8 s (4 atoms, 4,332 k-points, 3 steps) to 13 min (64 atoms, 4×4×4 k-mesh, spin-polarised, 6 steps) on 16 vCPUs (AMD EPYC), summing to 16 min.", "r²SCAN single point with band energies, 2 runs (4 atoms, 847 k-points): 3 s (bands at 3 k-points) and 6 s (bands at 300 k-points) on 4 vCPUs (AMD EPYC).", "r²SCAN single point with band energies (4 atoms, 6,400 k-points, bands at 390 k-points, spin-polarised): 9 s on 16 vCPUs (AMD EPYC).", "The learned potential PET-OMat, first guess at the structure, which DFT may not use (4 atoms): 7 s on 4 vCPUs (Intel Xeon).", "r²SCAN relaxation (8 atoms, 576 k-points, spin-polarised, 14 steps): 3.4 min on 16 vCPUs (AMD EPYC).", "The learned potential PET-OMat, relaxations of the shaken end members, with the choice of their supercell (64 atoms): 16 s on 4 vCPUs (Intel Xeon).", "icet and the learned potential PET-OMat, search for a special quasirandom structure, and its relaxation to start DFT from (64 atoms): 20 s on 4 vCPUs (Intel Xeon).", "r²SCAN single point (64 atoms, 120 k-points, spin-polarised): 60 min on 16 vCPUs (AMD EPYC).", "Together these used 22 vCPU-hours.", "Its runs, timed or not, include those on its pure end members."]}}